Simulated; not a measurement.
{"material": "amorphous Zr₅₈Ta₃₆Ti₆ oxide", "family": "amorphous high-κ oxides", "design": {"base": "Zr", "second": "Ta", "second_percent": 36, "third": "Ti", "third_percent": 6, "fourth": null, "fourth_percent": 0, "nitrogen": 0}, "nominal_atomic_percent": {"O": 68.55, "Ta": 11.32, "Ti": 1.89, "Zr": 18.24}, "method": "The learned potential PET-MAD-S 1.6 cooled 6 melts of about 101 atoms (starting temperature 4000 to 4500 K) at 89 to 99 K/ps, with its pressure corrected to DFT's, to 45% of their starting temperature, and then to 300 K in a few ps. r²SCAN+rVV10 then relaxed each glass's atoms and volume at 0 K. Springs kept the hot anions from pairing. So fast a quench leaves more disorder than a real glass has, and the composition may really crystallise or unmix. VASP then calculated the cells in r²SCAN+rVV10 at one k-point, without spin. A learned potential proposes how the ions follow a strain or a field, and directions in which it slides are pinned. That can leave one cell's modulus a fifth too high. The moduli are Voigt's averages, an upper bound. Neighbours are counted within 1.32 times the cation's usual distance to its three nearest anions, and their means are over the cations. The mean bond length averages each kind of bond's median. The formation energy is from the elements' crystals and molecules, with no correction. The electrons' responses are plain r²SCAN's. The spectrum is of independent electrons on a finer mesh, with the empty bands raised by HSE06's shift. Tauc's line is fitted where α is 30,000 to 200,000 per cm, and no gap is given where it ends well below the cells' lowest transitions. The index is at 633 nm, from ε∞ in a finite field, with that spectrum's dispersion.", "check_against_measurements": {"summary": "Against measurements on dense films and bulk glasses of oxides and oxynitrides, this method's mean error, and its root-mean-square error in a change, were: density 1% low and 5% (45 cases); Young's modulus 18% low and 21% (29 cases); index 1% high and 3% (34 cases); dielectric constant κ 3% low and 37% (76 cases); Tauc gap 13% low and 23% (31 cases, and 1 with no value). Over amorphous materials of all sorts, they were 1% high and 2% for 50 bond lengths, and 1% high and 13% for 53 coordination numbers. No formation energy or thermal conductivity was compared.", "properties": {"density": {"bar": "met", "least_change_taken_as_resolved": "12%"}, "Young's modulus": {"bar": "missed, with an error in a change of 21% (23% among films), against a bar of 11% and 64% for predicting no change", "least_change_taken_as_resolved": "26%"}, "refractive index": {"bar": "missed, with an error in a change of 4.1% among films, against a bar of 3.5% and 19% for predicting no change", "least_change_taken_as_resolved": "7%"}, "dielectric constant κ": {"bar": "missed, with an error in a change of 37% (45% among films), against a bar of 15% and 90% for predicting no change", "least_change_taken_as_resolved": "57%"}, "Tauc gap": {"bar": "missed, with an error in a change of 23%, against a bar of 9% and 39% for predicting no change", "least_change_taken_as_resolved": "26%"}, "mean bond length": {"bar": "missed, with an error in a change of 2.7% among films, against a bar of 2% and 22% for predicting no change", "least_change_taken_as_resolved": "4%"}, "mean coordination number": {"bar": "missed, with an error in a change of 13% (15% among films), against a bar of 10% and 69% for predicting no change", "least_change_taken_as_resolved": "17%"}}}, "known_limit": "In the comparison with measurements, five of nine films with much La or Zr had a calculated κ of 1.6 to 1.8 times the measured one, though two of LaLuO₃ had a third too little. So a rise in κ that comes from adding either may not be real.", "density_g_per_cm3": {"mean": 6.349, "standard_error": 0.094, "cells": 6}, "youngs_modulus_gpa": {"mean": 115.584, "standard_error": 7.143, "cells": 6}, "refractive_index": {"mean": 2.152, "standard_error": 0.017, "cells": 4}, "static_dielectric_constant": {"mean": 20.631, "standard_error": 1.226, "cells": 4}, "tauc_gap_ev": {"mean": 4.7, "standard_error": 0.143, "cells": 4}, "mean_coordination": {"mean": 6.226, "standard_error": 0.091, "cells": 6}, "mean_bond_length_angstrom": {"mean": 2.069, "standard_error": 0.007, "cells": 6}, "formation_energy_ev_per_atom": {"mean": -3.387, "standard_error": 0.006, "cells": 6}, "neighbours": {"O": {"Ta": {"number": 0.988, "median_distance_angstrom": 1.984}, "Ti": {"number": 0.15, "median_distance_angstrom": 1.898}, "Zr": {"number": 1.72, "median_distance_angstrom": 2.132}}, "Ta": {"O": {"number": 6.015, "median_distance_angstrom": 1.984}}, "Ti": {"O": {"number": 5.167, "median_distance_angstrom": 1.898}}, "Zr": {"O": {"number": 6.473, "median_distance_angstrom": 2.132}}}, "spectrum": {"note": "Near and below the gap it includes the defect states that so fast a quench leaves.", "photon_energy_ev": [3.7, 4.2, 4.7, 5.2, 5.7, 6.2, 6.7, 7.2, 7.7], "epsilon_2": [0.0, 0.003, 0.057, 0.437, 1.598, 3.288, 4.901, 5.691, 5.77]}, "notes_on_the_results": {"remarks": ["HSE06's highest filled and lowest empty levels at Γ, which may be a defect's, lie 4.36, 4.19, 4.89, 4.84 eV apart in the cells. It puts the six levels on each side of the gap 1.15 eV further apart, on average, than r²SCAN does.", "Tauc's line is fitted to the cells' mean r²SCAN spectrum of independent electrons, raised by that much, where α is 30,000 to 200,000 cm⁻¹. α first reaches 10,000 cm⁻¹ at 4.85 eV and 100,000 cm⁻¹ at 5.50 eV.", "The cells' own indices are 2.184, 2.169, 2.107, 2.147, and those cells' mean density is 6.252 g/cm³."]}, "run_times": ["melt and quench on the learned potential PET-MAD-S 1.6, 6 runs (98 to 102 atoms): 4,295 to 6,892 s each on 4 vCPUs (AMD EPYC, Intel Xeon).", "r²SCAN+rVV10 relaxation in VASP, 6 runs (98 to 102 atoms): 314 to 1,309 s each on 16 vCPUs (AMD EPYC, Intel Xeon).", "r²SCAN response to a field in VASP, 4 runs (98 to 102 atoms): 1,410 to 4,029 s each on 16 vCPUs (AMD EPYC, Intel Xeon).", "r²SCAN+rVV10 force constants in VASP, 4 runs (98 to 102 atoms): 504 to 865 s each on 16 vCPUs (AMD EPYC, Intel Xeon).", "r²SCAN+rVV10 elastic constants in VASP, 6 runs (98 to 102 atoms): 874 to 1,567 s each on 16 vCPUs (AMD EPYC, Intel Xeon).", "HSE06 levels in VASP, 4 runs (98 to 102 atoms): 197 to 314 s each on 16 vCPUs (AMD EPYC, Intel Xeon).", "r²SCAN optical spectrum in VASP, 4 runs (98 to 102 atoms): 539 to 1,146 s each on 16 vCPUs (AMD EPYC, Intel Xeon)."]}